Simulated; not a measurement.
{"formula": "BiSI", "space_group": "Pnma", "property": "relaxed structure and formation energy", "method": {"name": "r²SCAN+rVV10", "program": "dft", "known_error": "On crystals of molecules or chains in our tests, it missed measured formation enthalpies by 0.07 eV per atom and volumes by 3% on average. Its competing phases and elements may have used one too. Put on one zero, their energies agreed within 0.13 meV per atom in nine of ten, but about one magnetic run in fifty ended in another state."}, "notes": ["The values with spin–orbit coupling rest on a further run, with no atom moved. All the others leave it out. In our tests on four compounds of Pb, formation energies lay 0.12 eV per atom below measured enthalpies on average without the coupling, and 0.03 below with it.", "The hull is built from a list of measured and predicted phases of these elements, in the same method. Most of those were relaxed by a learned potential and then loosely by DFT, which in a few left the potential's cell as it was.", "Without spin–orbit coupling, which lowers free atoms of Tl, Pb, Bi and Po, the cohesive energy is too high.", "Without spin–orbit coupling, the gap in r²SCAN+rVV10 of a compound of Pb, Bi or Po can be far wider than the real one, as it is in PbTe and Bi₂Te₃.", "With spin–orbit coupling a gap in r²SCAN+rVV10 is usually too narrow, so it needn't be nearer the real one than the gap without."], "caution": "Some of these results are doubtful; see the notes after them.", "structure": {"cell": {"a": 8.578, "b": 4.174, "c": 10.357}, "sites": [["Bi", "4c", 0.1298, 0.25, 0.1232], ["S", "4c", 0.3409, 0.25, 0.4521], ["I", "4c", 0.5094, 0.25, 0.8287]], "relaxed_in": "r²SCAN+rVV10", "before_relaxation": {"source": "a measured one from the Crystallography Open Database", "space_group": "Pnma", "cell": {"a": 8.46, "b": 4.14, "c": 10.15}, "sites": [["Bi", "4c", 0.13, 0.25, 0.127], ["S", "4c", 0.325, 0.25, 0.46], ["I", "4c", 0.48, 0.25, 0.82]]}}, "values": {"formation_energy_eV_per_atom": -0.502, "energy_above_hull_meV_per_atom": 0, "cohesive_energy_eV_per_atom": 2.86, "band_gap_eV": 2.07, "gap_is_direct": false, "least_direct_gap_eV": 2.09, "density_g_per_cm3": 6.59, "volume_Å3_per_atom": 30.9, "magnetic_order": "none", "formation_energy_with_spin_orbit_eV_per_atom": -0.401, "band_gap_with_spin_orbit_eV": 1.33, "least_direct_gap_with_spin_orbit_eV": 1.35, "dimensions_of_bonding": 1, "is_polar": false, "nearest_neighbours_Å": {"Bi–S": 2.6, "Bi–I": 3.21}, "neighbours": {"Bi": "3 S (1 at 2.60 and 2 at 2.75 Å) and 4 I (2 at 3.21 and 2 at 3.77 Å) [1 more S at 3.86 Å]", "S": "3 Bi (1 at 2.60 and 2 at 2.75 Å)", "I": "4 Bi (2 at 3.21 and 2 at 3.77 Å, the nearest two 81° apart)"}, "shortest_distances_of_other_pairs_Å": {"Bi–Bi": 3.98}, "lowest_mixture_of_other_formulas": [{"formula": "Bi2S3", "space_group": "Pnma", "share_of_atoms": 0.556, "formation_energy_eV_per_atom": -0.454, "structure_is_from": "the Materials Project"}, {"formula": "BiI3", "space_group": "R-3", "share_of_atoms": 0.444, "formation_energy_eV_per_atom": -0.513, "structure_is_from": "the Materials Project"}], "energy_above_that_mixture_meV_per_atom": -21}, "measured": ["Measured at an unlisted temperature: a = 8.460 Å, b = 4.140 Å and c = 10.150 Å (Dönges, Zeitschrift für anorganische und allgemeine Chemie 263, 112, 1950; COD 1535800). The relaxed volume is 4.3% larger. In the measured cell, the relaxed fractional coordinates put every atom within 0.27 Å of its measured place. One Bi atom's 2 nearest I in the measured crystal lie at a mean of 3.00 Å, and in the relaxed one the same atoms lie at a mean of 3.21 Å. Either the calculation or the measurement may be at fault, since published coordinates are often much less sure than the cell.", "The measured enthalpy of formation is −0.42 eV per atom, at 298 K, by electromotive force measurements, taken here to be of the form with space group Pnma (Qurbanov et al., Condensed Matter and Interphases, 2026).", "The measured band gap is 1.59 eV, at an unstated temperature, by optical measurement, on a single crystal, taken here to be of the form with space group Pnma (quoted by Ran et al., arXiv:1808.07618, 2018).", "The measured standard entropy is 46.3 ± 1.6 J/(K·mol of atoms), at 298 K, by electromotive force measurements (Qurbanov et al., Condensed Matter and Interphases, 2026).", "The measured highest Raman-active phonon that isn't an LO mode is 284 cm⁻¹, by Raman scattering, on a film (Caño et al., Small, 2025).", "A measured enthalpy of formation is usually for about 298 K, and from the elements in their standard states. It includes zero-point motion and the heat that the compound and its elements take up from 0 K, which a calculated formation energy leaves out.", "A measured gap includes the effects of vibrations and of spin–orbit coupling, which usually narrow it, and an optical one is lower again by the exciton's binding. Where the gap is indirect, a value that isn't said to be direct or indirect may be the lowest direct gap.", "Measured: band gap 1.5 eV (powder, room-temperature diffuse reflectance).", "Measured: band gap 1.63 eV (band-edge photoluminescence peak at room temperature).", "Measured: density 6.75 g/cm³ (paraelectric phase I, X-ray density).", "Measured: density 6.6 g/cm³ (paraelectric phase I).", "Measured: density 6.87 g/cm³ (298 K, X-ray).", "Measured: formation enthalpy -116.3 kJ/mol (powder, 298 K, decomposition pressure measurements).", "Measured: formation enthalpy -121.2 kJ/mol (powder, 298 K, EMF with an ionic-liquid electrolyte).", "Measured: formation enthalpy -121.2 kJ/mol, or -0.4187 eV/atom (powder, 298 K, EMF with an ionic-liquid electrolyte).", "Measured: smallest direct gap 1.63 eV (room-temperature photoluminescence peak).", "Measured: volume 29.62 Å³/atom (diffraction)."], "notes_on_the_results": {"notes": ["DFT reaches this structure both by itself and after a learned potential has taken the relaxation's first steps. No distortion of lower symmetry was looked for, except any that an order of spins or orbitals brings, so the crystal may be unstable against one.", "Through its 3 S and 4 I, Bi shares faces with 2 Bi, edges with 4 Bi, and corners with 4 Bi.", "The strongest bonds, judged by their lengths, form chains, and the shortest contact between those is S–I at 3.64 Å.", "The formation energy is relative to rhombohedral Bi, orthorhombic S₈ and solid I₂.", "Only estimates put some other structures of this formula higher, so one may still be lower. They rest partly on a stored DFT result in the DFT code's r²SCAN, shifted by a fit to the scale of the DFT code's r²SCAN+rVV10, and partly on a structure that a learned potential relaxed, and DFT didn't.", "No moments survive from a start with parallel spins.", "The band gap is indirect, from a point near k = (0, 0, 0.41) to a point near k = (0.25, 0, 0.42). At their nearest, the two edges' k-points lie 0.18 Å⁻¹ apart. The least direct gap lies at a point near k = (0.21, 0, 0.4). Here k is in the reciprocal axes of the conventional cell."]}, "run_times": {"relaxation_and_ground_state": ["r²SCAN+rVV10 single point, 3 runs (12 atoms): from 5 s (16 k-points) to 21 s (36 k-points, spin-polarised) on 4 vCPUs (AMD EPYC), summing to 45 s.", "r²SCAN+rVV10 relaxation, 2 runs (12 atoms): 10 s (36 k-points, 9 steps) and 13 s (120 k-points, 5 steps) on 16 vCPUs (AMD EPYC).", "r²SCAN+rVV10 relaxation, 2 runs (12 atoms, 16 k-points): 17 s (4 steps) and 23 s (7 steps) on 4 vCPUs (AMD EPYC).", "r²SCAN+rVV10 single point with band energies, 3 runs (12 atoms, 36 k-points): from 7 s (bands at 27 k-points) to 10 s (bands at 67 k-points) on 16 vCPUs (AMD EPYC), summing to 25 s.", "r²SCAN+rVV10 single point with band energies (12 atoms, 36 k-points, bands at 20 k-points): 8 s on 4 vCPUs (AMD EPYC).", "r²SCAN+rVV10+SOC single point with band energies, 2 runs (12 atoms, 16 k-points): 15 s (bands at 17 k-points) and 16 s (with a search for the band edges over many further k-points) on 16 vCPUs (AMD EPYC).", "Together these used 27 vCPU-minutes."]}}